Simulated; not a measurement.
{"formula": "CsCdAuS2", "space_group": "Cmme", "property": "relaxed structure and ground state", "method": {"name": "r²SCAN", "program": "VASP 6.6.1", "in_general": "The crystal is relaxed with density functional theory in VASP, a plane-wave PAW code, using r²SCAN, a meta-GGA functional, with spin. DFT starts from a learned potential's guess (PET-MAD or PET-OMat) where that lies near the starting structure, and from the starting structure too where the guess goes far. A few collinear magnetic orders are tried wherever a moment survives, and the relaxation keeps the starting symmetry unless such an order lowers it. All this is at 0 K, for perfectly ordered crystals, without zero-point energy, spin–orbit coupling, a Hubbard U or long-range dispersion forces. VASP gives the energies, forces and stresses, and our own optimiser moves the atoms and the cell, with the stress corrected for the finite cutoff."}, "values": {"volume_Å3_per_atom": 28.81, "density_g_per_cm3": 5.84, "formation_energy_eV_per_atom": -0.89, "cohesive_energy_eV_per_atom": 3.09, "band_gap_eV": 2.6, "least_direct_gap_eV": 2.89, "magnetic_order": "none"}, "structure": {"cell": {"a": 6.668, "b": 14.107, "c": 6.125}, "sites": [["Cs", "4g", 0, 0.25, 0.2695], ["Cd", "4a", 0.25, 0, 0], ["Au", "4d", 0, 0, 0.5], ["S", "8m", 0, 0.1068, 0.7885]], "relaxed_in": "r²SCAN", "starting_structure": "a measured one from the Crystallography Open Database", "before_relaxation": {"space_group": "Cmme", "cell": {"a": 6.583, "b": 14.055, "c": 6.037}, "sites": [["Cs", "4g", 0, 0.25, 0.2719], ["Cd", "4a", 0.25, 0, 0], ["Au", "4d", 0, 0, 0.5], ["S", "8m", 0, 0.1087, 0.7881]]}}, "measured": ["Measured at an unlisted temperature: a = 6.583 Å, b = 14.055 Å and c = 6.037 Å (Chemistry - A European Journal, 1998; COD 1510375). The relaxed volume is 3.1% larger. In the measured cell, the relaxed fractional coordinates put every atom within 0.03 Å of its measured place."], "notes_on_the_results": {"notes": ["Relaxed CsCdAuS₂: space group Cmme, 10 atoms in the primitive cell, 28.81 Å³ per atom, 5.84 g/cm³", "Neighbours: Cs has 8 S (2 at 3.57, 2 at 3.77 and 4 at 3.91 Å) and 2 Au at 3.80 Å [CsS₈ cube]. Cd has 4 S at 2.59 Å [CdS₄ tetrahedron, angles 100 to 120°]. Au has 2 S at 2.32 Å (180° apart). S has 1 Au at 2.32 Å, 2 Cd at 2.59 Å and 4 Cs (1 at 3.57, 1 at 3.77 and 2 at 3.91 Å). The shortest Cd–Cd distance is 3.33 Å, Au–Au 3.33 Å and Cd–Au 3.49 Å.", "Formation energy: −0.890 eV per atom, from bcc Cs (space group Im-3m), hcp Cd (space group P6_3/mmc), fcc Au (space group Fm-3m) and orthorhombic S₈ (space group Fddd).", "Magnetism: no moments survive from a start with parallel spins.", "Band gap (r²SCAN): 2.60 eV, indirect, from the zone-boundary point k = (0, 1, 0.5) to a point near k = (0, 0, 0.09). The least direct gap is 2.89 eV, at a point near k = (0, 0, 0.13). Here k is in the reciprocal axes of the conventional cell."]}, "run_times": {"this_calculation": ["VASP, r²SCAN single point, 2 runs (10 atoms): 3.0 min (16 k-points, spin-polarised, light settings) and 4.8 min (96 k-points) on 4 vCPUs (AMD EPYC).", "The learned potential PET-OMat, finite-difference Hessian to precondition DFT's relaxation (10 atoms): 7 s on 4 vCPUs (Intel Xeon).", "VASP, r²SCAN relaxation (10 atoms, 16 k-points, 3 steps): 5.8 min on 4 vCPUs (AMD EPYC).", "VASP, r²SCAN single point with band energies (10 atoms, 36 k-points, bands at 99 k-points): 16 min on 4 vCPUs (AMD EPYC).", "Together these used 2.0 vCPU-hours."]}}